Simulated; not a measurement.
{"formula": "Ir7Si", "space_group": "Fm-3m", "property": "optical response and colour of a metal", "method": {"name": "r²SCAN", "program": "dft", "known_error": "In our tests on 21 metals, its reflectance near 633 nm missed the measured one by 4 percentage points in the median, but by 19 to 28 in copper, TiN and AuAl₂, and in an earlier test by 38 in VN."}, "notes": ["The spectrum is that of independent particles, without local fields or spin–orbit coupling. The free electrons' damping isn't calculated, but taken as 0.1 eV. The transitions between bands are smeared by 0.1 eV, and their lifetimes, which would smooth peaks and dips, are left out.", "A reflectance is a flat surface's at normal incidence, and the colour is that of its mirror reflection in daylight. They and ε are means over polarisations. The film is free-standing and has that mean ε, and the sunlight is AM1.5G. The sphere is far smaller than the wavelength, and a value for a range is a mean over photon energy. The dip is the lowest clear local minimum from 390 to 750 nm, and its place is only rough.", "The lowest plasmon is taken as the first energy at which ε₁ rises through zero with an ε₂ under 2, or under 5 if that zero is sharp. The strongest peak of energy loss can lie far higher. Over 8 eV ε₁ often grazes zero, so the plasmon can be many eV wide, and another zero could have counted. Its energy hasn't been tested against measurement."], "values": {"unscreened_plasma_energy_of_free_electrons_eV": 7.32, "lowest_plasmon_eV": 15.76, "interband_onset_eV": null, "reflectance_percent": {"450 nm": 69, "550 nm": 67, "633 nm": 67, "650 nm": 67}, "permittivity_at_633_nm": {"ε1": -8.5, "ε2": 35}, "dip_in_reflectance": {"wavelength_nm": 600, "reflectance_percent": 65}, "interband_ε2": {"0.5 eV": 64, "0.75 eV": 64, "1 eV": 39, "1.25 eV": 35, "1.5 eV": 40, "2 eV": 33, "3 eV": 19, "5 eV": 11}, "plasmonic_quality_−ε1/ε2_at_633_nm": 0.25, "colour_CIELAB": {"L*": 85, "a*": 1, "b*": -2, "C*": 2}, "sunlight_absorbed_by_an_opaque_piece_percent": 29, "daylight_through_a_10_nm_film_percent": 11, "absorption_of_a_small_sphere_in_water_um2_per_um3": {"400 to 700 nm": 8.5, "700 to 1350 nm": 3.2}, "mean_interband_ε2_from_800_to_2500_nm": 49}, "structure": {"cell": {"a": 7.65}, "sites": [["Ir", "4a", 0, 0, 0], ["Ir", "24d", 0, 0.25, 0.25], ["Si", "4b", 0.5, 0.5, 0.5]], "relaxed_in": "r²SCAN", "starting_structure": "a calculated one from the Alexandria database"}, "ground_state": {"method": "r²SCAN", "program": "dft", "energy_above_hull_meV_per_atom": 109, "magnetic_order": "none"}, "notes_on_the_results": {"notes": ["The mean ε₁ first rises through zero at 15.11 eV, but with an ε₂ of 2.1 that is too damped to count as a plasmon. With such a loss a zero counts only if its width is under a fifth of its energy, and this one's width is 5.53 eV. The lowest zero that is sharp, or has little loss, is the plasmon at 15.76 eV.", "The mean ε₂ of the transitions between bands is already over 1 at 0.3 eV, the lowest energy that is looked at, so no onset is given. A clear window, in which it stays under 1 just above the plasmon, is looked for only where the plasmon lies under 5 eV.", "The absorption of a small sphere of it in water has no strong, clear peak between 0.5 and 5 eV, but rises to 48 μm² per μm³ by 5 eV. The sphere's plasmon needs ε₁ near −3.5 and a small ε₂."]}, "run_times": {"this_property": ["r²SCAN single point with independent-particle optics (8 atoms, 8×8×8 k-mesh, 71 empty bands, k·p interpolation between the k-points): 5.8 min on 4 vCPUs (AMD EPYC)."]}}